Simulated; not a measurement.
{"formula": "SrZnB2O5", "space_group": "C2", "property": "Raman spectrum", "method": {"name": "harmonic modes at Γ, from force constants, Born charges and Raman tensors by perturbation theory in r²SCAN, with Placzek's formula for a powder's areas at 532 nm and 300 K, off resonance", "program": "The DFT code, with our own scripts for the modes, their symmetries and their areas", "known_error": "In our tests on 40 insulators, half of 110 measured Raman lines were met within 1.4%, and nine in ten within 7%; the line of largest area was the one that is measured strongest in 8 of 10 crystals (whose spectra we took from memory), and no efficiency was set against a measured one."}, "notes": ["Strongest means of largest area. Widths aren't calculated, and a narrow line may stand taller.", "Only a few kinds of bond are examined in naming a mode's motion, so it may also stretch others.", "Stability away from Γ wasn't calculated.", "The remaining notes are on the crystal's structure and ground state.", "The gap in r²SCAN is typically 20 to 30% too narrow, by our tests."], "caution": "Some of these results are doubtful; see the notes after them.", "values": {"lines_allowed_by_symmetry": 24, "strongest_line_cm-1": 407, "strongest_line_percent_of_area": 23, "strongest_line_efficiency_1e-9_per_cm_per_sr": 18, "total_efficiency_1e-9_per_cm_per_sr": 80, "lines": [{"frequency_cm-1": 105, "symmetry": "B", "area_percent_of_strongest": 2, "kinetic_energy_and_motion": "Zn 61%, Sr 25%"}, {"frequency_cm-1": 108, "symmetry": "A", "area_percent_of_strongest": 18, "kinetic_energy_and_motion": "Sr 60%, Zn 26%"}, {"frequency_cm-1": 148, "symmetry": "B", "area_percent_of_strongest": 3, "kinetic_energy_and_motion": "O 50%, Sr 31%"}, {"frequency_cm-1": 165, "symmetry": "B", "area_percent_of_strongest": 8, "kinetic_energy_and_motion": "Sr 56%, O 24%, Zn 16%"}, {"frequency_cm-1": 179, "symmetry": "B", "area_percent_of_strongest": 22, "kinetic_energy_and_motion": "O 72%"}, {"frequency_cm-1": 185, "symmetry": "A", "area_percent_of_strongest": 20, "kinetic_energy_and_motion": "O 90%"}, {"frequency_cm-1": 217, "symmetry": "B", "area_percent_of_strongest": 5, "kinetic_energy_and_motion": "O 70%, Zn 16%"}, {"frequency_cm-1": 234, "symmetry": "A", "area_percent_of_strongest": 8, "kinetic_energy_and_motion": "O 60%, Zn 28%"}, {"frequency_cm-1": 272, "symmetry": "B", "area_percent_of_strongest": 6, "kinetic_energy_and_motion": "O 82%"}, {"frequency_cm-1": 330, "symmetry": "A", "area_percent_of_strongest": 31, "kinetic_energy_and_motion": "O 96%; bends B₂O₅ groups"}, {"frequency_cm-1": 407, "symmetry": "A", "area_percent_of_strongest": 100, "kinetic_energy_and_motion": "O 81%; stretches Zn–O"}, {"frequency_cm-1": 439, "symmetry": "B", "area_percent_of_strongest": 7, "kinetic_energy_and_motion": "O 81%, Zn 17%; stretches Zn–O"}, {"frequency_cm-1": 467, "symmetry": "B", "area_percent_of_strongest": 13, "kinetic_energy_and_motion": "O 73%, B 19%; bends B₂O₅ groups"}, {"frequency_cm-1": 482, "symmetry": "A", "area_percent_of_strongest": 44, "kinetic_energy_and_motion": "O 79%; bends B₂O₅ groups"}, {"frequency_cm-1": 629, "symmetry": "B", "area_percent_of_strongest": 3, "kinetic_energy_and_motion": "O 83%, B 16%; bends B₂O₅ groups"}, {"frequency_cm-1": 664, "symmetry": "A", "area_percent_of_strongest": 25, "kinetic_energy_and_motion": "O 85%, B 15%; bends B₂O₅ groups"}, {"frequency_cm-1": 715, "symmetry": "B", "area_percent_of_strongest": 1, "kinetic_energy_and_motion": "B 74%, O 25%; bends B₂O₅ groups"}, {"frequency_cm-1": 738, "symmetry": "A", "area_percent_of_strongest": 4, "kinetic_energy_and_motion": "B 71%, O 29%; bends B₂O₅ groups"}, {"frequency_cm-1": 835, "symmetry": "A", "area_percent_of_strongest": 38, "kinetic_energy_and_motion": "O 85%; stretches B–O symmetrically"}, {"frequency_cm-1": 1001, "symmetry": "B", "area_percent_of_strongest": "<1", "kinetic_energy_and_motion": "O 98%; stretches B–O"}, {"frequency_cm-1": 1158, "symmetry": "B", "area_percent_of_strongest": "<1", "kinetic_energy_and_motion": "B 61%, O 39%; stretches B–O"}, {"frequency_cm-1": 1282, "symmetry": "A", "area_percent_of_strongest": 73, "kinetic_energy_and_motion": "B 71%, O 29%; stretches B–O symmetrically"}, {"frequency_cm-1": 1349, "symmetry": "B", "area_percent_of_strongest": 2, "kinetic_energy_and_motion": "B 73%, O 27%; stretches B–O antisymmetrically"}, {"frequency_cm-1": 1364, "symmetry": "A", "area_percent_of_strongest": 3, "kinetic_energy_and_motion": "B 76%, O 24%; stretches B–O antisymmetrically"}], "optical_modes_by_where_symmetry_allows_them": {"Raman and infrared": "11A + 13B"}, "mean_electronic_permittivity": 2.88}, "structure": {"cell": {"a": 6.214, "b": 9.062, "c": 3.816, "beta": 98.05}, "sites": [["Sr", "2a", 0, 0, 0], ["Zn", "2b", 0, 0.4157, 0.5], ["B", "4c", 0.1789, 0.7046, 0.3702], ["O", "2b", 0, 0.7716, 0.5], ["O", "4c", 0.1991, 0.2922, 0.8123], ["O", "4c", 0.226, 0.5591, 0.4235]], "relaxed_in": "r²SCAN", "starting_structure": "a calculated one, made by putting other elements into a structure from the Materials Project or the Crystallography Open Database and relaxing it with the learned potential PET-OMat"}, "ground_state": {"method": "r²SCAN", "program": "dft", "energy_above_hull_meV_per_atom": 23, "magnetic_order": "none"}, "notes_on_the_results": {"notes": ["The line at 1282 cm⁻¹ is 73% as strong as the strongest, so the calculation's error could make them change places.", "In the vibration at 407 cm⁻¹, with the largest move of an atom taken as 0.1 Å, the first-order changes of length include −0.02 to +0.09 Å for Zn–O (1.95 to 1.97 Å long) and −0.05 to +0.01 Å for Sr–O (2.56 to 3.05 Å long, and changing most at 3.05).", "For the three strongest lines, the sites with at least 15% of the kinetic energy are: O2 (80%) in the A line at 407 cm⁻¹; B (71%) in the A line at 1282 cm⁻¹; O2 (46%) and O3 (33%) in the A line at 482 cm⁻¹. An element's sites are numbered in the structure's order.", "Polar modes are given at their transverse frequencies, with only the Raman area that is scattered within about 15 cm⁻¹ of those. Their longitudinal and oblique waves scatter at other frequencies, up to 1494 cm⁻¹, and are left out of the lines, the total and the shares."]}, "run_times": {"this_property": ["r²SCAN DFPT Γ-point phonons, permittivity and Born charges with their ground state (9 atoms, 96 k-points, further k-points of its own for the field's response): 58 s on 4 vCPUs (Intel Xeon).", "r²SCAN DFPT Raman tensors and χ⁽²⁾ with their ground state (9 atoms, 36 k-points, 96-point k-mesh for the density and further k-points of its own for the field's response): 49 s on 16 vCPUs (Intel Xeon).", "Together these used 17 vCPU-minutes."]}}